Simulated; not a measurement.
{"formula": "Ca3Ga3TaSi2O14", "space_group": "P321", "property": "formation and cohesive energy", "units": {"formation energy": "eV per atom", "cohesive energy": "eV per atom"}, "notes": ["The measured volume is a single paper's, mostly at room temperature, and other papers' can differ from it by 1 or 2%.", "These energies are for 0 K, without zero-point motion, and without spin–orbit coupling unless their method names it.", "The starting structure is a measured one from the Crystallography Open Database, with 23 atoms in the primitive cell.", "A method without structure_from relaxed the crystal itself. Its time sums all of its runs on this crystal, with any search of magnetic orders. A method with structure_from starts from that ground state, whose runs its time leaves out, and so does one with relaxed_again_from, which then relaxes the crystal by its own method. Runs on elements and free atoms, which many crystals share, are mostly left out too. Machines differ, so like runs' times can differ severalfold. K-points are counted before symmetry."], "calculated": {"the local density approximation": [{"method": "LDA", "program": "our DFT code", "notes": ["Its PAW files were made for PBE, and in tests two programs' LDA formation energies typically differed by 0.01 eV per atom, and by 0.02 in oxides."], "values": {"formation energy": -2.988}, "volume_above_measured_percent": -4.3, "vCPU_hours": 0.25, "longest_run": "Our DFT code, LDA single point with band energies (23 atoms, 36 k-points, bands at 54 k-points): 66 s on 4 vCPUs (Intel Xeon)"}], "GGAs": [{"method": "BLYP", "program": "our DFT code", "values": {"formation energy": -2.742}, "volume_above_measured_percent": 6.5, "vCPU_hours": 0.32, "longest_run": "Our DFT code, BLYP relaxation (23 atoms, 36 k-points, 11 steps): 2.6 min on 4 vCPUs (AMD EPYC)"}, {"method": "PBE", "program": "our DFT code", "values": {"formation energy": -2.641}, "volume_above_measured_percent": 3.3, "vCPU_hours": 0.34, "longest_run": "Our DFT code, PBE relaxation (23 atoms, 36 k-points, 7 steps): 2.0 min on 4 vCPUs (AMD EPYC)"}, {"method": "PBEsol", "program": "our DFT code", "values": {"formation energy": -2.723}, "volume_above_measured_percent": -0.8, "vCPU_hours": 0.31, "longest_run": "Our DFT code, PBEsol relaxation (23 atoms, 36 k-points, 7 steps): 1.9 min on 4 vCPUs (Intel Xeon)"}, {"method": "revPBE", "program": "our DFT code", "values": {"formation energy": -2.497}, "volume_above_measured_percent": 6.1, "vCPU_hours": 0.27, "longest_run": "Our DFT code, revPBE relaxation (23 atoms, 36 k-points, 7 steps): 1.8 min on 4 vCPUs (AMD EPYC)"}, {"method": "RPBE", "program": "our DFT code", "values": {"formation energy": -2.487}, "volume_above_measured_percent": 7.0, "vCPU_hours": 0.27, "longest_run": "Our DFT code, RPBE relaxation (23 atoms, 36 k-points, 8 steps): 97 s on 4 vCPUs (AMD EPYC)"}], "GGAs with dispersion forces": [{"method": "BEEF-vdW", "program": "VASP 6.6.1", "values": {"formation energy": -2.677}, "volume_above_measured_percent": 4.4}, {"method": "optB86b-vdW", "program": "VASP 6.6.1", "values": {"formation energy": -2.81}, "volume_above_measured_percent": 0.5}, {"method": "optB88-vdW", "program": "VASP 6.6.1", "values": {"formation energy": -2.881}, "volume_above_measured_percent": 1.3}, {"method": "PBE+D3", "program": "our DFT code", "values": {"formation energy": -2.71}, "volume_above_measured_percent": 0.7, "vCPU_hours": 0.25, "longest_run": "Our DFT code, PBE+D3 relaxation (23 atoms, 36 k-points, 7 steps): 86 s on 4 vCPUs (Intel Xeon)"}, {"method": "rev-vdW-DF2", "program": "VASP 6.6.1", "values": {"formation energy": -2.796}, "volume_above_measured_percent": 0.8}, {"method": "revPBE+D3", "program": "our DFT code", "values": {"formation energy": -2.634}, "volume_above_measured_percent": 0.9, "vCPU_hours": 0.28, "longest_run": "Our DFT code, revPBE+D3 relaxation (23 atoms, 36 k-points, 7 steps): 87 s on 4 vCPUs (Intel Xeon)"}, {"method": "rVV10", "program": "VASP 6.6.1", "values": {"formation energy": -2.803}, "volume_above_measured_percent": 3.0}, {"method": "vdW-DF-cx", "program": "VASP 6.6.1", "values": {"formation energy": -2.759}, "volume_above_measured_percent": -0.2}, {"method": "vdW-DF2", "program": "VASP 6.6.1", "values": {"formation energy": -2.883}, "volume_above_measured_percent": 7.1}, {"method": "vdW-DF3-opt2", "program": "VASP 6.6.1", "values": {"formation energy": -2.828}, "volume_above_measured_percent": 0.3}], "meta-GGAs": [{"method": "LAK", "program": "VASP 6.6.1", "values": {"formation energy": -2.943}, "volume_above_measured_percent": 1.7}, {"method": "MS2", "program": "VASP 6.6.1", "values": {"formation energy": -2.71}, "volume_above_measured_percent": -0.2}, {"method": "revTPSS", "program": "VASP 6.6.1", "notes": ["In our tests this functional took one or more elements, which it isn't run on, to energies that seem too low by over 0.1 eV per atom. A compound could do the same."], "values": {"formation energy": -2.679}, "volume_above_measured_percent": 0.8}, {"method": "r²SCAN", "program": "our DFT code", "values": {"formation energy": -2.907, "cohesive energy": 6.03}, "volume_above_measured_percent": -0.2, "vCPU_hours": 0.26, "longest_run": "Our DFT code, r²SCAN relaxation (23 atoms, 36 k-points, 7 steps): 59 s on 4 vCPUs (AMD EPYC)"}, {"method": "r²SCAN", "program": "VASP 6.6.1", "values": {"formation energy": -2.902, "cohesive energy": 6.0}, "volume_above_measured_percent": -0.1}, {"method": "r²SCAN+D3", "program": "our DFT code", "values": {"formation energy": -2.943}, "volume_above_measured_percent": -1.3, "vCPU_hours": 0.3, "longest_run": "Our DFT code, r²SCAN+D3 relaxation (23 atoms, 36 k-points, 6 steps): 85 s on 4 vCPUs (AMD EPYC)"}, {"method": "r²SCAN+D4", "program": "our DFT code", "values": {"formation energy": -2.945}, "volume_above_measured_percent": -1.1, "vCPU_hours": 0.35, "longest_run": "Our DFT code, r²SCAN+D4 relaxation (23 atoms, 36 k-points, 6 steps): 2.4 min on 4 vCPUs (Intel Xeon)"}, {"method": "r²SCAN+rVV10", "program": "our DFT code", "values": {"formation energy": -2.955, "cohesive energy": 6.15}, "volume_above_measured_percent": -1.3, "vCPU_hours": 0.49, "longest_run": "Our DFT code, r²SCAN+rVV10 single point (23 atoms, 36 k-points, spin-polarised): 2.2 min on 4 vCPUs (Intel Xeon)"}, {"method": "SCAN", "program": "VASP 6.6.1", "values": {"formation energy": -2.899}, "volume_above_measured_percent": -0.8}, {"method": "r²SCAN+rVV10, corrected for spin–orbit coupling", "program": "our DFT code", "structure_from": "r²SCAN+rVV10", "spin_orbit_shift_from": {"formation energy": "r²SCAN+rVV10+SOC in our DFT code"}, "values": {"formation energy": -2.954}, "vCPU_hours": 0.17, "longest_run": "Our DFT code, r²SCAN+rVV10+SOC single point with band energies (23 atoms, 36 k-points, bands at 9 k-points): 38 s on 16 vCPUs (AMD EPYC)"}, {"method": "r²SCAN, corrected for spin–orbit coupling", "program": "our DFT code", "structure_from": "r²SCAN", "spin_orbit_shift_from": {"formation energy": "r²SCAN+SOC in our DFT code"}, "values": {"formation energy": -2.907}, "vCPU_hours": 0.13, "longest_run": "Our DFT code, r²SCAN+SOC single point with band energies (23 atoms, 36 k-points, bands at 9 k-points): 1.9 min on 4 vCPUs (Intel Xeon 6975P-C)"}], "hybrid functionals": [{"method": "B3LYP", "program": "our DFT code", "values": {"formation energy": -2.899}, "volume_above_measured_percent": 3.2, "vCPU_hours": 0.6, "longest_run": "Our DFT code, B3LYP relaxation (23 atoms, 16 k-points, 6 steps): 50 s on 16 vCPUs (Intel Xeon)"}, {"method": "HSE06", "program": "our DFT code", "values": {"formation energy": -2.766}, "volume_above_measured_percent": 0.5, "vCPU_hours": 1.7, "longest_run": "Our DFT code, HSE06 single point with band energies (23 atoms, 36 k-points, bands at 6 k-points): 2.2 min on 16 vCPUs (Intel Xeon)"}, {"method": "HSE06+D3", "program": "our DFT code", "values": {"formation energy": -2.829}, "volume_above_measured_percent": -2.4, "vCPU_hours": 1.5, "longest_run": "Our DFT code, r²SCAN+rVV10 single point (23 atoms, 36 k-points, spin-polarised): 2.2 min on 4 vCPUs (Intel Xeon)"}, {"method": "HSEsol", "program": "our DFT code", "values": {"formation energy": -2.844}, "volume_above_measured_percent": -2.3, "vCPU_hours": 1.3, "longest_run": "Our DFT code, HSEsol relaxation (23 atoms, 16 k-points, 7 steps): 2.5 min on 16 vCPUs (AMD EPYC)"}, {"method": "PBE0", "program": "our DFT code", "values": {"formation energy": -2.781}, "volume_above_measured_percent": 0.4, "vCPU_hours": 0.78, "longest_run": "Our DFT code, PBE0 relaxation (23 atoms, 16 k-points, 5 steps): 77 s on 16 vCPUs (Intel Xeon)"}, {"method": "r²SCAN0", "program": "our DFT code", "values": {"formation energy": -2.961}, "volume_above_measured_percent": -1.5, "vCPU_hours": 0.64, "longest_run": "Our DFT code, r²SCAN0 relaxation (23 atoms, 16 k-points, 6 steps): 45 s on 16 vCPUs (AMD EPYC)"}, {"method": "r²SCANh", "program": "our DFT code", "values": {"formation energy": -2.93}, "volume_above_measured_percent": -0.7, "vCPU_hours": 0.58, "longest_run": "Our DFT code, r²SCANh single point with band energies (23 atoms, 36 k-points, bands at 5 k-points): 57 s on 16 vCPUs (Intel Xeon)"}, {"method": "HSE06, corrected for spin–orbit coupling", "program": "our DFT code", "structure_from": "HSE06", "spin_orbit_shift_from": {"formation energy": "r²SCAN+SOC in our DFT code"}, "values": {"formation energy": -2.765}, "vCPU_hours": 1.8, "longest_run": "Our DFT code, HSE06+SOC single point with band energies (23 atoms, 16 k-points, bands at 1 k-point): 3.1 min on 32 vCPUs (Intel Xeon)"}]}, "without_a_value": [{"methods": ["AM05 in VASP"], "why": "It ran, and gave no value of this that we count. Its report says: Elemental O couldn't be calculated in AM05, so there is no formation energy."}, {"methods": ["OFR2 in VASP"], "why": "Our set-up doesn't run it."}]}